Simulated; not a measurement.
{"formula": "CaCo2Ga3", "space_group": "Cmcm", "property": "Raman spectrum", "method": {"name": "harmonic modes at Γ, from force constants by displacements in r²SCAN", "program": "The DFT code, with our own scripts for the modes and their symmetries", "known_error": "In our tests on 8 metals, half of 23 measured Raman lines were met within 2.1%, but three were 13 to 15% off."}, "notes": ["The lines' areas aren't calculated.", "Scattering by magnons is left out.", "The k-points can move a metal's low modes far: in our tests a denser mesh raised one by half in one metal, and made a large imaginary one real in another.", "The remaining notes are on the crystal's structure and ground state.", "r²SCAN puts the magnetic metals Cr, Fe and Co too low in energy beside many of their compounds, so one that has been made can seem unstable, most of all where that element is among its competing phases.", "r²SCAN can give a metal moments that are too large, or that the real one lacks, and can choose the wrong order."], "caution": "Some of these results are doubtful; see the notes after them.", "structure": {"cell": {"a": 9.813, "b": 8.093, "c": 4.949}, "sites": [["Ca", "4c", 0, 0.1635, 0.25], ["Co", "8e", 0.2862, 0, 0], ["Ga", "4c", 0, 0.5574, 0.25], ["Ga", "8g", 0.1922, 0.7724, 0.25]], "relaxed_in": "r²SCAN", "starting_structure": "a calculated one from the Materials Project"}, "values": {"lines_allowed_by_symmetry": 18, "strongest_line_cm-1": null, "strongest_line_percent_of_area": null, "strongest_line_efficiency_1e-9_per_cm_per_sr": null, "total_efficiency_1e-9_per_cm_per_sr": null, "lines": [{"frequency_cm-1": 94, "symmetry": "B1g", "kinetic_energy_and_motion": "Co 51%, Ga 49%"}, {"frequency_cm-1": 116, "symmetry": "Ag", "kinetic_energy_and_motion": "Ga 80%"}, {"frequency_cm-1": 122, "symmetry": "B1g", "kinetic_energy_and_motion": "Ga 76%, Ca 17%"}, {"frequency_cm-1": 134, "symmetry": "Ag", "kinetic_energy_and_motion": "Ga 85%"}, {"frequency_cm-1": 152, "symmetry": "B2g", "kinetic_energy_and_motion": "Co 94%"}, {"frequency_cm-1": 152, "symmetry": "B3g", "kinetic_energy_and_motion": "Ga 48%, Ca 44%"}, {"frequency_cm-1": 153, "symmetry": "Ag", "kinetic_energy_and_motion": "Ca 66%, Co 26%"}, {"frequency_cm-1": 164, "symmetry": "B1g", "kinetic_energy_and_motion": "Ca 42%, Ga 38%, Co 21%"}, {"frequency_cm-1": 172, "symmetry": "B2g", "kinetic_energy_and_motion": "Ga 76%, Co 24%"}, {"frequency_cm-1": 175, "symmetry": "B1g", "kinetic_energy_and_motion": "Ga 47%, Ca 41%"}, {"frequency_cm-1": 178, "symmetry": "B3g", "kinetic_energy_and_motion": "Co 53%, Ga 32%"}, {"frequency_cm-1": 179, "symmetry": "Ag", "kinetic_energy_and_motion": "Ga 49%, Co 30%, Ca 22%"}, {"frequency_cm-1": 218, "symmetry": "B3g", "kinetic_energy_and_motion": "Ga 55%, Ca 41%"}, {"frequency_cm-1": 226, "symmetry": "B3g", "kinetic_energy_and_motion": "Ga 64%, Co 36%"}, {"frequency_cm-1": 231, "symmetry": "B1g", "kinetic_energy_and_motion": "Co 62%, Ga 38%"}, {"frequency_cm-1": 237, "symmetry": "Ag", "kinetic_energy_and_motion": "Ga 79%, Co 21%"}, {"frequency_cm-1": 274, "symmetry": "B2g", "kinetic_energy_and_motion": "Co 82%, Ga 18%"}, {"frequency_cm-1": 300, "symmetry": "B1g", "kinetic_energy_and_motion": "Ga 52%, Co 48%"}], "optical_modes_by_where_symmetry_allows_them": {"Raman": "5Ag + 6B1g + 3B2g + 4B3g", "infrared": "4B1u + 5B2u + 4B3u", "neither Raman nor infrared": "2Au"}}, "ground_state": {"method": "r²SCAN", "program": "dft", "energy_above_hull_meV_per_atom": 25, "magnetic_order": "antiferromagnetic"}, "notes_on_the_results": {"notes": ["In r²SCAN the crystal has no gap, so any laser would be in resonance.", "A separate calculation of its harmonic spectrum, by frozen waves, found no imaginary mode at its own wavevectors."]}, "run_times": {"this_property": ["r²SCAN finite-difference Γ-point phonons with their ground state (24 atoms, 240 k-points, spin-polarised): 67 min on 16 vCPUs (AMD EPYC)."]}}